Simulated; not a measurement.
{"formula": "Ba2Nd2Fe4O11", "space_group": "Cmmm", "property": "dielectric response", "method": {"name": "r²SCAN+U (U = 2.5 eV on Fe) finite displacements for the vibrations and the Born charges, by forces and Berry phases, and HSE06 perturbation theory for the electronic permittivity, at 0 K, in its magnetic order", "program": "our DFT code", "known_error": "In our tests of this method on magnetic insulators in which HSE06 gave a value, most of them with a U, the electronic permittivity was typically 5% from the measured one (12 crystals, whose mean errors reached 10%), and the static one typically 7% (15, many measured at room temperature, whose mean errors reached 21%), but no tested crystal had 4f in the core."}, "notes": ["Perturbation theory here doesn't take r²SCAN with spin, so the electronic permittivity is HSE06's, on the same structure.", "The indices and the reflectance, at normal incidence, hold well below the gap and above the vibrations, and the polarisability is by Clausius and Mossotti's relation. A single permittivity is a mean over directions, and the single index and the reflectance follow from the mean electronic permittivity. The principal indices are listed lowest first, and the birefringence is their spread.", "Tensors have x along a and y in the plane of a and b, and a Born tensor is that of the atom at its site's listed position, with a row for each direction of the field. An element's sites are numbered in the structure's order.", "The listed frequencies are harmonic, at Γ and transverse, with each degenerate set given once. Stability away from Γ wasn't calculated.", "The remaining notes are on the crystal's structure and ground state.", "Nd is calculated as trivalent, with its 4f electrons held in the core, so their moment and levels are left out. Its PAW file is pslibrary's, regenerated with an added f projector that was set by agreement with VASP.", "In our tests on oxides, the gap in r²SCAN with a U missed measured ones by 0.5 eV on average, and was about as often too wide as too narrow.", "r²SCAN+U can choose the wrong magnetic order, or give one to a crystal that really has none."], "structure": {"cell": {"a": 7.988, "b": 15.589, "c": 3.906}, "sites": [["Ba", "4e", 0.25, 0.25, 0], ["Nd", "4g", 0.27, 0, 0], ["Fe", "4j", 0, 0.125, 0.5], ["Fe", "4j", 0, 0.3761, 0.5], ["O", "2c", 0.5, 0, 0.5], ["O", "4i", 0, 0.0922, 0], ["O", "4i", 0, 0.3817, 0], ["O", "4j", 0, 0.2473, 0.5], ["O", "8q", 0.2411, 0.1055, 0.5]], "relaxed_in": "r²SCAN+U (U = 2.5 eV on Fe)", "starting_structure": "a calculated one from the Materials Project"}, "values": {"static_permittivity": 28.6, "electronic_permittivity": 5.11, "ionic_permittivity": 23.5, "refractive_index": 2.26, "principal_refractive_indices": [2.236, 2.265, 2.282], "birefringence": 0.047, "reflectance_below_the_gap": 0.15, "electronic_polarisability_Å3_per_formula_unit": 33.6, "static_permittivity_tensor": [[32.4, 0, 0], [0, 25.4, 0], [0, 0, 28.0]], "electronic_permittivity_tensor": [[5.13, 0, 0], [0, 5.0, 0], [0, 0, 5.21]], "born_charges_e": [{"site": "Ba", "mean": 2.79, "tensor": [[2.85, -0.09, 0], [-0.13, 2.72, 0], [0, 0, 2.79]]}, {"site": "Nd", "mean": 4.14, "tensor": [[3.99, 0, 0], [0, 4.34, 0], [0, 0, 4.1]]}, {"site": "Fe1", "mean": 3.39, "tensor": [[4.05, 0, 0], [0, 2.33, 0], [0, 0, 3.79]]}, {"site": "Fe2", "mean": 4.1, "tensor": [[3.93, 0, 0], [0, 4.15, 0], [0, 0, 4.24]]}, {"site": "O1", "mean": -2.75, "tensor": [[-2.3, 0, 0], [0, -3.54, 0], [0, 0, -2.4]]}, {"site": "O2", "mean": -2.54, "tensor": [[-2.36, 0, 0], [0, -1.89, 0], [0, 0, -3.37]]}, {"site": "O3", "mean": -2.76, "tensor": [[-2.27, 0, 0], [0, -2.27, 0], [0, 0, -3.74]]}, {"site": "O4", "mean": -2.44, "tensor": [[-1.98, 0, 0], [0, -3.44, 0], [0, 0, -1.91]]}, {"site": "O5", "mean": -2.65, "tensor": [[-3.53, 0.12, 0], [0.47, -2.08, 0], [0, 0, -2.35]]}], "infrared_active_frequencies_cm-1": [78, 91, 95, 111, 128, 146, 149, 171, 176, 184, 189, 218, 236, 242, 271, 277, 289, 295, 305, 328, 363, 439, 480, 530, 578, 607, 628, 716], "permittivity_that_each_adds": [0.21, 0.06, 0.0, 2.55, 1.07, 3.6, 3.95, 0.05, 0.03, 0.28, 0.76, 2.84, 0.49, 0.04, 0.37, 2.05, 1.03, 0.93, 1.99, 0.0, 0.22, 0.04, 0.12, 0.22, 0.23, 0.23, 0.09, 0.04], "other_optical_frequencies_cm-1": [91, 95, 96, 133, 142, 153, 183, 193, 203, 219, 277, 281, 288, 302, 310, 310, 337, 347, 350, 439, 443, 471, 536, 544, 598, 655], "highest_polar_longitudinal_frequency_cm-1": 736}, "ground_state": {"method": "r²SCAN+U", "program": "our DFT code", "energy_above_hull_meV_per_atom": 2, "magnetic_order_without_4f_moments": "antiferromagnetic"}, "notes_on_the_results": {"notes": ["Of the 23.5 that the ions add to the mean permittivity, 3.95 comes from the vibration at 149 cm⁻¹ (kinetic energy 36% O, 23% Fe, 23% Ba and 17% Nd), 3.60 from that at 146 cm⁻¹ (37% O, 25% Fe, 21% Ba and 17% Nd) and 2.84 from that at 218 cm⁻¹ (64% Fe and 31% O). The lowest vibration that adds 0.1 or more is at 78 cm⁻¹ (89% Ba), and adds 0.21. The polar vibrations' mean frequency, weighted by what each adds and taken over inverse squares, is 167 cm⁻¹.", "The lowest optical vibration's kinetic energy is 89% Ba, and the highest one's 96% O.", "The structure's symmetry forbids piezoelectricity.", "A comparison in PBEsol, with a U of 3.5 eV on Fe, on the crystal relaxed again, gave no result. One of its runs stopped before its end. That relaxation, and any run in PBEsol with phonons or Berry phases, count in this record's times, but not in its values."]}, "run_times": {"this_property": ["Our DFT code, r²SCAN+U finite-difference Γ-point phonons with their ground state (38 atoms, 32 k-points, spin-polarised): 56 min on 16 vCPUs (Intel Xeon).", "Our DFT code, r²SCAN+U single point with Berry-phase polarisation, 27 runs (38 atoms, 4×4×4 k-mesh, spin-polarised): 24 s to 3.2 min each on 16 vCPUs, summing to 47 min.", "Our DFT code, HSE06 single point (38 atoms, 16 k-points, spin-polarised): 9.1 min on 16 vCPUs (Intel Xeon).", "Our DFT code, HSE06 DFPT permittivity and Born charges with their ground state (38 atoms, 16 k-points, spin-polarised): 82 min on 32 vCPUs (Intel Xeon).", "Our DFT code, PBEsol+U single point (38 atoms, 16 k-points, spin-polarised): 35 s on 4 vCPUs (AMD EPYC).", "Our DFT code, PBEsol+U single point (38 atoms, 75 k-points, spin-polarised): 33 s on 16 vCPUs (AMD EPYC).", "Our DFT code, PBEsol+U relaxation (38 atoms, 16 k-points, spin-polarised, 8 steps): 81 s on 16 vCPUs (AMD EPYC).", "Our DFT code, PBEsol+U single point with band energies, 3 runs (38 atoms, 75 k-points, spin-polarised): from 33 s (bands at 15 k-points) to 41 s (bands at 32 k-points) on 16 vCPUs (AMD EPYC), summing to 1.9 min.", "Our DFT code, PBEsol+U DFPT Γ-point phonons, permittivity and Born charges with their ground state, unfinished (38 atoms, 32 k-points, spin-polarised): 75 min on 16 vCPUs (Intel Xeon).", "Together these used 94 vCPU-hours."]}}